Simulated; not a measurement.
{"formula": "ZnSiO3", "space_group": "C2/c", "property": "point defect", "of": {"defect": "interstitial H"}, "method": {"name": "r²SCAN supercell at one k-point, searched from several starting structures in PBEsol, corrected for its size, and set against HSE06's band edges", "program": "VASP 6.6.1, with our DFT code for the band edges and the permittivity, and pydefect 0.10.1 for the correction", "known_error": "Hydrogen's levels were 0.07 eV from measured ones on average in eight semiconductors, though in wide gaps it came out deep where a shallow state is also seen; formation energies were 0.5 eV off for Schottky and Frenkel pairs, nearly all in halides, and a like calculation of neutral oxygen vacancies was 0.8 eV off."}, "notes": ["Charges from +1 to −1 were calculated, in a supercell of 80 atoms whose images lie 9.8 Å apart. There, at one mean-value k-point, away from Γ, VASP relaxed twelve defect structures with PBEsol, and then, with r²SCAN, the best at each charge that the defect held. A relaxation stops, often at its first step in the second functional, once it is predicted to gain under 4 meV more in the first or 8 meV in the second, and that gain is counted. One that runs out of steps may have up to 50 meV left. The size correction (after Kumagai and Oba) uses a static permittivity of 6.1 to 9.9 by axis.", "Only its likeliest places were calculated, so a lower one may have been missed. Only the nearest neighbours are listed, so longer bonds may be left out. HSE06 often makes so wide a gap too narrow, by a few tenths of an eV or, in the widest, by over 2 eV, so levels may lie further from one edge or both than is given, and one just inside the true gap may be missed. The edges' error also passes into the formation energies of charged states, and of those with a shallow or localised carrier.", "The remaining notes are on the crystal's structure and ground state.", "The measured crystal that matches it was made under high pressure, and may be only metastable at normal pressure.", "The gap in r²SCAN is typically 20 to 30% too narrow, by our tests."], "caution": "Some of these results are doubtful; see the notes after them.", "structure": {"cell": {"a": 9.8, "b": 9.204, "c": 5.294, "beta": 111.72}, "sites": [["Zn", "4e", 0, 0.109, 0.25], ["Zn", "4e", 0, 0.766, 0.25], ["Si", "8f", 0.1976, 0.4154, 0.2334], ["O", "8f", 0.1207, 0.2606, 0.1253], ["O", "8f", 0.1231, 0.0865, 0.644], ["O", "8f", 0.1448, 0.4735, 0.4737]], "relaxed_in": "r²SCAN", "starting_structure": "a measured one from the Crystallography Open Database"}, "values": {"host_band_gap_eV": 5.54, "stable_charges": [1, -1], "transition_levels": [{"charges": "+1/-1", "above_valence_band_eV": 4.36, "below_conduction_band_eV": 1.19}], "formation_energy_with_fermi_level_at_valence_band_top_eV": {"+1": -2.07, "-1": 6.64}, "formation_energy_with_fermi_level_in_mid_gap_eV": 0.7, "growth_for_these_energies": {"favours_the_defect": "most", "chemical_potentials_from_elements_at_0_K_eV": {"H": -0.71}, "in_equilibrium_with": ["H₂ gas at 1000 K and 1 bar"]}}, "ground_state": {"method": "r²SCAN", "program": "our DFT code", "energy_above_hull_meV_per_atom": 28, "magnetic_order": "none"}, "notes_on_the_results": {"notes": ["Aligned by the mean electrostatic potential, HSE06's valence-band top lies 0.98 eV below r²SCAN's, and its conduction-band bottom 0.37 eV above r²SCAN's, whose gap is 4.19 eV with the supercell's settings. Unless it is said below, a deep level stays put while those edges move, so its depth changes by that edge's shift.", "The level (+1/−1) takes more than one electron at once (negative U), and there the charge 0 lies 0.46 eV higher with its electron self-trapped (and its self-interaction taken out).", "At a charge of +1, it has 1 O at 0.99 Å. At a charge of −1, it has 1 Si at 1.66 Å and 1 Zn at 1.80 Å.", "The following capture's numbers are only for information, and aren't settled, since one of its two states is never stable. At a charge of 0 the defect can capture a hole from the valence-band top, which frees 4.81 eV. The atoms then move, by 4.1 amu^½ Å in mass-weighted distance, and give 1.45 eV to phonons, so the emission peaks at 3.36 eV. Of that relaxation, 0.41 eV is the correction for the cell's size, mostly for the ions' polarisation beyond it. The motion and its forces are only those within the cell. By the forces that set off that motion, the phonons' mean energy is 60 meV, and so the Huang–Rhys factor is 24. That makes the band 0.69 eV wide at half its height in the cold, and 0.77 eV at 300 K. The two states' parabolas cross 1.9 eV up, which is the classical barrier to capture without light. Any error in HSE06's gap passes into these energies. This capture is at the level (+1/0), 4.81 eV above the valence-band top and 0.73 eV below the conduction-band bottom. That isn't among the levels above, since the state at a charge of 0 misses being stable by 0.46 eV where it comes nearest. In that state the electron traps itself. 55% of its orbital is on one Zn, with 14% in all on two O nearby. The Zn's 4 bonds to O, of 1.91 to 2.04 Å, lengthen by between 0.13 and 0.44 Å. The Zn moves 0.32 Å relative to those neighbours.", "With the Fermi level at the valence-band top, the formation energy is 2.74 eV at a charge of 0. By these runs that charge is never stable.", "H₂ is taken as no richer than at 1000 K and 1 bar, and all else is at 0 K. Steam and hydrogen's other gaseous compounds are counted only as solids at 0 K, so in a crystal that hydrogen reduces easily the true formation energy is higher. With the Fermi level less than 2.07 eV above the valence-band top its energy is below zero, so it would form until it had pushed the Fermi level back."]}, "run_times": {"this_property": ["Our DFT code, r²SCAN single point (20 atoms, 45 k-points): 14 s on 4 vCPUs (Intel Xeon Platinum 8259CL).", "Our DFT code, HSE06 single point with band energies (20 atoms, 24 k-points, bands at 1 k-point): 40 s on 16 vCPUs (AMD EPYC).", "Our DFT code, r²SCAN single point with band energies (20 atoms, 90 k-points, bands at 4 k-points): 15 s on 4 vCPUs (AMD EPYC).", "Our DFT code, r²SCAN DFPT Γ-point phonons, permittivity and Born charges with their ground state (20 atoms, 45 k-points, further k-points of its own for the field's response): 4 s on one H100 GPU.", "pydefect, finite-size charge corrections, 16 runs: 2 to 3 s each on 4 vCPUs (AMD EPYC), summing to 40 s.", "Its runs, timed or not, include those on the perfect crystal, and any on an element, but not those behind its hull of competing phases."]}}